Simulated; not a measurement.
{"formula": "Ba3Np2N6", "space_group": "I4/mmm", "property": "Mössbauer parameters", "of": {"nucleus": "237Np"}, "method": {"name": "r²SCAN", "program": "dft", "known_error": "In our tests its isomer shifts missed 6 measured ones by 6 mm/s on average, of a range of 92."}, "notes": ["The parameters are for atoms at rest. They are calculated with harder PAW data than usual. Velocities are for the γ ray of 59.54 keV. The coupling is eQVzz, for the ground level's tabulated quadrupole moment Q of +3886 mb (Stone, IAEA, INDC(NDS)-0833, 2021).", "The isomer shift is against NpAl₂, from the density at the nucleus by a straight line that is fitted to the measured shifts of 6 sites. So few sites, of which only one is in a metal, make the known error itself unsure. The one of Np(VI) was missed by 16 mm/s when it was left out of the fit. We haven't compared this nucleus's calculated couplings with measured ones.", "Spin–orbit coupling is left out, which can move the gradients at and beside Np. In our tests it moved some heavy elements' by next to nothing, and Bi's in Bi₂Se₃ by over half.", "The gradients are those of the magnetic state, whose order, uneven filling of the orbitals or slight distortion can give a site a gradient or an asymmetry that the structure's symmetry forbids.", "A range runs over a site's atoms, which the magnetic state makes differ.", "The remaining notes are on the crystal's structure and ground state.", "A partly filled 5f shell has several states in r²SCAN, and a calculation can end in one that is up to 0.1 eV per atom above the lowest, with another gap and another ranking of the magnetic orders. In our tests, r²SCAN's volumes for metals with moments on uranium, plutonium or americium ran from 6% too small to 15% too large.", "The ground state's moments on neptunium are the spins alone, without the orbital moments that spin–orbit coupling brings. The real moments on neptunium, and their order, may be quite different, and in many such metals they vanish.", "DFT can miss strong correlation in the 5f bands of neptunium, so the real states at the Fermi level may be quite different.", "r²SCAN can give a metal moments that are too large, or that the real one lacks, and can choose the wrong order."], "caution": "The crystal's structure or ground state is in some doubt; see the notes after the results.", "values": {"sites": {"Np": {"isomer_shift_mm_per_s": {"from": -55, "to": -50}, "quadrupole_coupling_mm_per_s": null}}}, "structure": {"cell": {"a": 4.309, "c": 22.146}, "sites": [["Ba", "2a", 0, 0, 0], ["Ba", "4e", 0, 0, 0.1862], ["Np", "4e", 0, 0, 0.403], ["N", "4e", 0, 0, 0.3136], ["N", "8g", 0, 0.5, 0.0896]], "relaxed_in": "r²SCAN", "starting_structure": "a calculated one from the Alexandria database"}, "ground_state": {"method": "r²SCAN", "program": "dft", "energy_above_hull_meV_per_atom": 65, "magnetic_order": "ferrimagnetic"}, "notes_on_the_results": {"notes": ["At Np the calculation gives a quadrupole coupling eQVzz of +178.04 to +207.53 mm/s, from Vzz = +91 to +106 along c (towards a neighbouring N) and η = 0.00, with Vzz in 10²¹ V/m².", "No quadrupole coupling is given as a value, since the f shell may be partly filled, and this calculation can't be relied on for which of its orbitals are filled.", "No hyperfine field is given, since at Np it usually comes mostly from the 5f electrons' orbital moment, which needs spin–orbit coupling.", "The remaining notes are on the crystal's structure and ground state.", "In its magnetic order, a distortion shifts atoms by up to 0.02 Å, which is averaged out in the structure that is given."]}, "run_times": {"this_property": ["r²SCAN single point with electric field gradients, 2 runs (22 atoms, spin-polarised, 800 eV cutoff): 6.4 min (224 k-points) and 14 min (512 k-points) on 16 vCPUs (Intel Xeon)."]}}